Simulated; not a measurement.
{"formula": "Ho(SO4)(OH)", "space_group": "P2_1/c", "property": "a calculation that gave no result", "of": {"calculation": "Bader's analysis"}, "method": {"name": "Bader's analysis, for the crystal as relaxed in r²SCAN", "program": "our DFT code"}, "notes": ["The remaining notes are on the crystal's structure and ground state.", "Ho is calculated as trivalent, with its 4f electrons held in the core, so their moment and levels are left out. Its PAW file is pslibrary's, regenerated with an added f projector that was set by agreement with VASP.", "The gap in r²SCAN is usually too narrow, but the 4f levels that are left out, above all Pr's and Tb's, can really lie inside a wide gap, and make the real one narrower still."], "structure": {"cell": {"a": 7.923, "b": 10.897, "c": 10.915, "beta": 132.4}, "sites": [["Ho", "4e", 0.2123, 0.4378, 0.3723], ["Ho", "4e", 0.2777, 0.5745, 0.0899], ["H", "4e", 0.0441, 0.1193, 0.38], ["H", "4e", 0.4487, 0.5869, 0.6423], ["S", "4e", 0.1341, 0.17, 0.1351], ["S", "4e", 0.4104, 0.6916, 0.8667], ["O", "4e", 0.0302, 0.5446, 0.1301], ["O", "4e", 0.0491, 0.5941, 0.4018], ["O", "4e", 0.0982, 0.2003, 0.6583], ["O", "4e", 0.124, 0.1708, 0.9956], ["O", "4e", 0.2314, 0.6276, 0.8518], ["O", "4e", 0.3176, 0.74, 0.7051], ["O", "4e", 0.3561, 0.1237, 0.2842], ["O", "4e", 0.4053, 0.1049, 0.5727], ["O", "4e", 0.4855, 0.0117, 0.8573], ["O", "4e", 0.4971, 0.7057, 0.4831]], "relaxed_in": "r²SCAN", "starting_structure": "a measured one from the Crystallography Open Database"}, "ground_state": {"method": "r²SCAN", "program": "our DFT code", "energy_above_hull_meV_per_atom": 0, "magnetic_order_without_4f_moments": "none"}, "notes_on_the_results": {"notes": ["Our DFT code has no result, since this run didn't finish."]}, "run_times": {"this_calculation": ["Our DFT code, r²SCAN single point with Bader charges, stopped by an error, 3 runs (64 atoms, 60 k-points): 10 to 14 min each on 16 vCPUs (AMD EPYC), summing to 35 min."]}}